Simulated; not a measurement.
{"subject": "HfS₂ with As on 2.08% of the S sites (6.2×10²⁰ cm⁻³)", "series": ["Dopants on 2.08% of the S sites of HfS₂ (6.2×10²⁰ cm⁻³)", "As on S in HfS₂"], "host": {"name": "HfS₂", "space_group": "P-3m1", "conventional_vectors_ang": {"a": [1.815, -3.144, 0.0], "b": [1.815, 3.144, 0.0], "c": [0.0, 0.0, 5.88]}, "about": "Its lattice was relaxed beforehand in our DFT code, with r²SCAN+rVV10. It's the bulk layered crystal, and not a monolayer. Where the cell has several layers, only one holds a dopant.", "conduction_edge_at": "L", "valence_edge_at": "a point 0.17 Å⁻¹ from Γ"}, "cell": {"about": "One neutral dopant in a periodic cell with the undoped lattice, so the dopants form an ordered array, all of them substitutional, with no pairs, clusters or compensating defects. It doesn't show whether so much can be dissolved, or how much of it would be active in a real sample. In particular, one neutral dopant can't form a negative DX centre by taking another's electron.", "formula": "Hf24S47As", "nearest_dopants_apart_ang": 11.8, "vectors_ang": [[0.0, 0.0, 11.76], [0.0, 12.576, 0.0], [-10.891, -6.288, 0.0]]}, "structure": {"method": "r²SCAN+rVV10 in VASP 6.6.1 (our patched build), on a k-mesh of 3×3×3, through Γ, with our own optimiser. PBEsol first relaxed 6 starts with no symmetry in a cell of 72 atoms: the dopant on its site, with its neighbours moved out or in, with a bond broken in either of two ways, and shaken. r²SCAN+rVV10 then relaxed the lowest few there, each with the symmetry that it nearly had, and the best once more with no symmetry and a bond stretched. A form with less symmetry is taken only if it's lower by about 0.03 eV. In r²SCAN+rVV10, a dopant whose valence differs from the replaced atom's began with a moment, and unless one is given lost it, or was lower without it. A hybrid's own relaxation, which wasn't run, might trap a carrier that this leaves free.", "site": "S site, beside 3 Hf", "point_group": "3m", "keeps_the_site's_symmetry": true, "dopant's_move_ang": 0.17, "bonds_ang": ["Hf 2.661", "Hf 2.661", "Hf 2.661"], "moment_bohr_magnetons": 1.0, "the_replaced_atom's_bonds_ang": ["Hf 2.539", "Hf 2.539", "Hf 2.539"], "atoms_near_the_dopant_ang": ["As 0.000 0.000 0.000", "Hf 0.000 -2.140 -1.582", "Hf 1.853 1.070 -1.582", "Hf -1.853 1.070 -1.582", "S 0.000 2.085 2.838", "S 1.805 -1.042 2.838", "S -1.805 -1.042 2.838", "S 0.000 2.073 -2.995", "S 1.795 -1.037 -2.995", "S -1.795 -1.037 -2.995", "S -3.664 -0.004 -0.158", "S 1.828 3.175 -0.158", "S -1.828 3.175 -0.158", "S 1.836 -3.171 -0.158", "S -1.836 -3.171 -0.158", "S 3.664 -0.004 -0.158"]}, "lattice_strain": {"method": "r²SCAN+rVV10 in VASP 6.6.1 (our patched build): the doped cell's stress, less the undoped cell's and corrected for the plane waves' cutoff and the forces left on its atoms, over the host's stiffness. This is the strain that would free the cell, to first order, averaged over the dopant's orientations. It includes the free carriers' own effect. The bands below are at the undoped lattice, and the gap's further change is the undoped host's under this strain, in r²SCAN+rVV10.", "known_error": "Against measured lattices, for 17 dopants in Si, Ge, diamond, GaAs, GaSb and two oxides, the median error in the strain over the dopants' density was 0.25 Å³, or 9%, with every sign right, which passed our check. In those oxides, Nb's in SrTiO₃ was 1% too large, and Sn's in In₂O₃ 37% too small. It has no layered host.", "mean_linear_strain_percent": -0.01, "by_axis_percent": {"across c": 0.177, "along c": -0.385}, "linear_strain_over_the_dopants'_density_ang3": -0.16, "gap's_further_change_eV": -0.005}, "bands": {"method": "Each method is a self-consistent run in VASP 6.6.1 (our patched build) on the structure above, with a Gaussian smearing of 0.08 eV and no spin–orbit coupling. Our own script unfolds its orbitals by projecting them on the host's Bloch states. A doped cell's band edge is where most of the weight of the host's edge state has gone, so the dopant's own states may lie in the gap beyond it. Where the dopant splits degenerate states, an edge or valley is the mean of those that fold onto one k-point of the cell. Changes are from the same cell with no dopant, and an edge's own shift is against the mean potential at the cores of the host's atoms beyond the dopant's neighbours. A share on an atom is that of the weight within all the atoms' spheres. Carriers count as free where over half of their orbital (or 35%, if that gives a whole number of them) lies on the host's few states nearest the edge, or nearly all on its nearest dozen, and the edge itself holds some. Two filled orbitals that share one such state evenly count as one. The plane waves reach 330 eV, with the PAW files As_GW, Hf_pv and S_GW. Levels are from the doped cell's valence edge, and their ranges are over the k-points that were run. The dopant's own are the states with over a quarter of their weight on it, within the energies that were looked at. For these levels, an edge that isn't well defined is taken as the undoped cell's, aligned by the potential at the cores, or, in a cell with no free carriers or partly filled band, as its lowest empty level, if that is higher.", "known_error": "Which of a dopant's carriers are bound, and its own levels, weren't checked against measurements, and one dopant in a cell can't be a mixture of charge states. Mo on 6.25% of In₂O₃'s In sites has no free electrons here in HSE06, though measured Mo-doped films have 2 to 5×10²⁰ cm⁻³. In our tests on F in ZnO and Al in Si, a cutoff of 620 eV with finer grids moved the meta-GGAs' change of gap, Fermi level and mass by at most 1%. For Al in 54 atoms of Si, a finer k-mesh moved HSE06's by 3%, 1% and under 1%. The array's shape matters. For 147 dopants in two shapes of cell, scaled to one concentration, r²SCAN's change of gap differed by a median of 0.012 eV (28% of it), and for one in ten by over 0.04 eV, or more than its own size.", "HSE06, a screened hybrid": {"k_mesh": "2×2×2, shifted off Γ", "spin": "It was started with a moment, and the array's moments are all parallel. An edge's level is the two spins' mean.", "outcome": "It gives no free carriers.", "moment_bohr_magnetons": {"cell": 1.0, "in_the_dopant's_sphere": 0.3, "in_its_neighbours'": 0.06}, "undoped_gap_eV": 1.855, "conduction_edge": {"shift_eV": 0.016, "weight_kept_percent": 99, "on_the_dopant_percent": 0.3, "split_in_the_minority_spin_between": [{"shift_eV": -0.005, "weight_percent": 86}, {"shift_eV": 0.177, "weight_percent": 9}], "minority_spin_over_majority_eV": 0.012}, "valence_edge": {"note": "It isn't well defined, since the dopant spreads its weight over levels that lie well apart.", "split_in_the_minority_spin_between": [{"shift_eV": -0.145, "weight_percent": 53}, {"shift_eV": 0.066, "weight_percent": 21}, {"shift_eV": 1.133, "weight_percent": 18}]}, "gap_between_the_cell's_filled_and_empty_bands_at_the_k_points_run_eV": 0.769, "impurity_bands_in_the_gap": [{"spin": "minority", "mean_eV": 0.1, "range_eV": [0.02, 0.3], "filled_percent": 100, "on_the_dopant_percent": 26, "on_its_neighbours_percent": 16, "can_hold_electrons": 2}, {"spin": "minority", "mean_eV": 1.09, "range_eV": [1.07, 1.13], "filled_percent": 0, "on_the_dopant_percent": 34, "on_its_neighbours_percent": 24, "can_hold_electrons": 1}], "dopant's_own_levels": [{"shell": "p", "lies": "in the gap", "spin": "minority", "mean_eV": 0.04, "range_eV": [0.02, 0.05], "filled_percent": 100, "on_the_dopant_percent": 28}, {"shell": "p", "lies": "in the gap", "spin": "minority", "mean_eV": 1.09, "range_eV": [1.07, 1.1], "filled_percent": 0, "on_the_dopant_percent": 34}], "energies_looked_at_eV": [-1.0, 4.7]}, "r²SCAN, a meta-GGA": {"k_mesh": "4×4×4, shifted off Γ", "spin": "It was started with a moment, and the array's moments are all parallel. An edge's level is the two spins' mean.", "outcome": "It gives no free carriers.", "moment_bohr_magnetons": {"cell": 1.0, "in_the_dopant's_sphere": 0.28, "in_its_neighbours'": 0.05}, "undoped_gap_eV": 1.388, "conduction_edge": {"shift_eV": 0.018, "weight_kept_percent": 99, "on_the_dopant_percent": 0.2, "split_in_the_minority_spin_between": [{"shift_eV": -0.005, "weight_percent": 86}, {"shift_eV": 0.192, "weight_percent": 9}], "minority_spin_over_majority_eV": 0.009}, "valence_edge": {"note": "It isn't well defined, since the dopant spreads its weight over levels that lie well apart.", "split_in_the_minority_spin_between": [{"shift_eV": -0.153, "weight_percent": 45}, {"shift_eV": 0.045, "weight_percent": 22}, {"shift_eV": 0.68, "weight_percent": 25}]}, "gap_between_the_cell's_filled_and_empty_bands_at_the_k_points_run_eV": 0.305, "impurity_bands_in_the_gap": [{"spin": "minority", "mean_eV": 0.1, "range_eV": [0.02, 0.25], "filled_percent": 100, "on_the_dopant_percent": 26, "on_its_neighbours_percent": 16, "can_hold_electrons": 1}, {"spin": "minority", "mean_eV": 0.63, "range_eV": [0.56, 0.69], "filled_percent": 0, "on_the_dopant_percent": 33, "on_its_neighbours_percent": 21, "can_hold_electrons": 1}], "dopant's_own_levels": [{"shell": "p", "lies": "in the valence band", "spin": "majority", "mean_eV": -0.09, "range_eV": [-0.3, -0.02], "filled_percent": 100, "on_the_dopant_percent": 27}, {"shell": "p", "lies": "in the gap", "spin": "minority", "mean_eV": 0.05, "range_eV": [-0.03, 0.14], "filled_percent": 100, "on_the_dopant_percent": 28}, {"shell": "p", "lies": "in the gap", "spin": "minority", "mean_eV": 0.63, "range_eV": [0.56, 0.69], "filled_percent": 0, "on_the_dopant_percent": 33}], "energies_looked_at_eV": [-1.0, 4.0]}, "TASK, a meta-GGA made for band gaps": {"k_mesh": "4×4×4, shifted off Γ", "spin": "It was started with a moment, and the array's moments are all parallel. An edge's level is the two spins' mean.", "outcome": "It gives no free carriers.", "moment_bohr_magnetons": {"cell": 1.0, "in_the_dopant's_sphere": 0.33, "in_its_neighbours'": 0.05}, "undoped_gap_eV": 1.941, "conduction_edge": {"shift_eV": 0.016, "weight_kept_percent": 100, "on_the_dopant_percent": 0.2, "split_in_the_minority_spin_between": [{"shift_eV": -0.005, "weight_percent": 88}, {"shift_eV": 0.191, "weight_percent": 8}], "minority_spin_over_majority_eV": 0.009}, "valence_edge": {"note": "It isn't well defined, since the dopant spreads its weight over levels that lie well apart.", "split_in_the_minority_spin_between": [{"shift_eV": -0.116, "weight_percent": 61}, {"shift_eV": 0.144, "weight_percent": 12}, {"shift_eV": 0.912, "weight_percent": 19}]}, "gap_between_the_cell's_filled_and_empty_bands_at_the_k_points_run_eV": 0.495, "impurity_bands_in_the_gap": [{"spin": "majority", "mean_eV": 0.07, "range_eV": [-0.03, 0.18], "filled_percent": 100, "on_the_dopant_percent": 21, "on_its_neighbours_percent": 10, "can_hold_electrons": 1}, {"spin": "minority", "mean_eV": 0.17, "range_eV": [0.09, 0.33], "filled_percent": 100, "on_the_dopant_percent": 30, "on_its_neighbours_percent": 19, "can_hold_electrons": 2}, {"spin": "minority", "mean_eV": 0.88, "range_eV": [0.83, 0.92], "filled_percent": 0, "on_the_dopant_percent": 37, "on_its_neighbours_percent": 23, "can_hold_electrons": 1}], "dopant's_own_levels": [{"shell": "p", "lies": "in the valence band", "spin": "majority", "mean_eV": -0.05, "range_eV": [-0.29, 0.07], "filled_percent": 100, "on_the_dopant_percent": 27}, {"shell": "p", "lies": "in the gap", "spin": "minority", "mean_eV": 0.17, "range_eV": [0.09, 0.33], "filled_percent": 100, "on_the_dopant_percent": 30}, {"shell": "p", "lies": "in the gap", "spin": "minority", "mean_eV": 0.88, "range_eV": [0.83, 0.92], "filled_percent": 0, "on_the_dopant_percent": 37}], "energies_looked_at_eV": [-1.0, 4.6]}, "LAK, a meta-GGA made for gaps and bonding": {"k_mesh": "4×4×4, shifted off Γ", "spin": "It was started with a moment, and the array's moments are all parallel. An edge's level is the two spins' mean.", "outcome": "It gives no free carriers.", "moment_bohr_magnetons": {"cell": 1.0, "in_the_dopant's_sphere": 0.31, "in_its_neighbours'": 0.06}, "undoped_gap_eV": 1.62, "conduction_edge": {"shift_eV": 0.017, "weight_kept_percent": 99, "on_the_dopant_percent": 0.3, "split_in_the_minority_spin_between": [{"shift_eV": -0.007, "weight_percent": 85}, {"shift_eV": 0.183, "weight_percent": 9}], "minority_spin_over_majority_eV": 0.01}, "valence_edge": {"note": "It isn't well defined, since the dopant spreads its weight over levels that lie well apart.", "split_in_the_minority_spin_between": [{"shift_eV": -0.135, "weight_percent": 54}, {"shift_eV": 0.062, "weight_percent": 21}, {"shift_eV": 0.964, "weight_percent": 17}]}, "gap_between_the_cell's_filled_and_empty_bands_at_the_k_points_run_eV": 0.625, "impurity_bands_in_the_gap": [{"spin": "minority", "mean_eV": 0.08, "range_eV": [0.0, 0.25], "filled_percent": 100, "on_the_dopant_percent": 28, "on_its_neighbours_percent": 17, "can_hold_electrons": 2}, {"spin": "minority", "mean_eV": 0.93, "range_eV": [0.87, 0.97], "filled_percent": 0, "on_the_dopant_percent": 34, "on_its_neighbours_percent": 26, "can_hold_electrons": 1}], "dopant's_own_levels": [{"shell": "p", "lies": "in the valence band", "spin": "majority", "mean_eV": -0.1, "range_eV": [-0.31, -0.02], "filled_percent": 100, "on_the_dopant_percent": 27}, {"shell": "p", "lies": "in the gap", "spin": "minority", "mean_eV": 0.07, "range_eV": [0.0, 0.15], "filled_percent": 100, "on_the_dopant_percent": 29}, {"shell": "p", "lies": "in the gap", "spin": "minority", "mean_eV": 0.93, "range_eV": [0.87, 0.97], "filled_percent": 0, "on_the_dopant_percent": 34}], "energies_looked_at_eV": [-1.1, 4.2]}, "agreement": "The methods agree on the number of free carriers."}, "run_times": ["PBEsol relaxation of a doped cell in VASP, 6 runs (72 atoms): 640 to 1,243 s each on 8 vCPUs (AMD EPYC, Intel Xeon).", "r²SCAN+rVV10 relaxation of a doped cell in VASP, 2 runs (72 atoms): 1,924 to 2,984 s each on 32 vCPUs (AMD EPYC, Intel Xeon).", "r²SCAN+rVV10 stress of the doped cell in VASP (72 atoms): 2,430 s on 32 vCPUs (AMD EPYC).", "r²SCAN+rVV10 stress of the undoped cell in VASP (72 atoms): 2,030 s on 32 vCPUs (AMD EPYC).", "r²SCAN bands of the doped cell in VASP (72 atoms): 1,545 s on 32 vCPUs (AMD EPYC).", "r²SCAN bands of the undoped cell in VASP (72 atoms): 871 s on 32 vCPUs (AMD EPYC).", "TASK bands of the doped cell in VASP (72 atoms): 1,586 s on 32 vCPUs (Intel Xeon).", "TASK bands of the undoped cell in VASP (72 atoms): 818 s on 32 vCPUs (AMD EPYC).", "LAK bands of the doped cell in VASP (72 atoms): 1,462 s on 32 vCPUs (Intel Xeon).", "LAK bands of the undoped cell in VASP (72 atoms): 1,560 s on 32 vCPUs (Intel Xeon).", "HSE06 bands of the doped cell in VASP (72 atoms): 13,110 s on 32 vCPUs (AMD EPYC).", "HSE06 bands of the undoped cell in VASP (72 atoms): 6,798 s on 32 vCPUs (AMD EPYC)."]}